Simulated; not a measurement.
{"formula": "Ba2CoIrGa6", "space_group": "R-3m", "property": "electric field gradients and quadrupole couplings", "method": {"name": "r²SCAN", "program": "dft", "known_error": "These runs use's own PAW data, which differ from the ground state's."}, "notes": ["The gradients are for atoms at rest. Vzz is the tensor's principal value of largest size. A coupling is the size of eQVzz/h, for the isotope's tabulated quadrupole moment Q (Stone, IAEA, INDC(NDS)-0833, 2021).", "Spin–orbit coupling is left out, which can move the gradients at and beside Ir. In our tests it moved some heavy elements' by next to nothing, and Bi's in Bi₂Se₃ by over half.", "The remaining notes are on the crystal's structure and ground state.", "r²SCAN puts the magnetic metals Cr, Fe and Co too low in energy beside many of their compounds, so one that has been made can seem unstable, most of all where that element is among its competing phases."], "caution": "Some of these results are doubtful; see the notes after them.", "values": {"sites": {"Ba": {"Vzz_1e21_V_per_m2": -5.14, "asymmetry": 0.0, "isotope": "137Ba", "quadrupole_coupling_size_MHz": 29.4, "highest_NQR_line_MHz": 14.7}, "Co": {"Vzz_1e21_V_per_m2": 0.89, "asymmetry": 0.0, "isotope": "59Co", "quadrupole_coupling_size_MHz": 9.07, "highest_NQR_line_MHz": 1.94}, "Ir": {"Vzz_1e21_V_per_m2": -2.84, "asymmetry": 0.0, "Vzz_axis": "along c", "isotope": "191Ir", "quadrupole_coupling_size_MHz": 56.1, "highest_NQR_line_MHz": 28.1}, "Ga": {"Vzz_1e21_V_per_m2": -15.9, "asymmetry": 0.02, "isotope": "69Ga", "quadrupole_coupling_size_MHz": 65.5, "highest_NQR_line_MHz": 32.8}}}, "structure": {"cell": {"a": 6.627, "c": 16.863}, "sites": [["Ba", "6c", 0, 0, 0.2782], ["Co", "3a", 0, 0, 0], ["Ir", "3b", 0, 0, 0.5], ["Ga", "18h", 0.1418, 0.8582, 0.1002]], "relaxed_in": "r²SCAN", "starting_structure": "a calculated one from the Alexandria database"}, "ground_state": {"method": "r²SCAN", "program": "dft", "energy_above_hull_meV_per_atom": 25, "magnetic_order": "none"}, "notes_on_the_results": {"notes": ["By Löwdin's projections in the DFT code, Ir's d orbitals hold 8.07 electrons, and dxy + dx²−y² − (dxz + dyz)/2 − dz² is −0.07, with z along the axis of Vzz. These counts move charge from anions to cations, so they compare only between sites with like neighbours, and to about 0.03 electron. A positive imbalance makes Vzz more positive, but uneven p orbitals, which aren't counted, often outweigh it.", "The gradient at Ir is less sure than the known error says.", "At Ba, Co and Ga, a coarser mesh of k-points may change the gradient by up to a quarter, or by 0.04 × 10²¹ V/m² where it is small."]}, "run_times": {"this_property": ["r²SCAN single point with electric field gradients (10 atoms, 2,000 k-points): 2.4 min on 4 vCPUs (Intel Xeon).", "r²SCAN single point with electric field gradients on a coarser k-mesh as a check (10 atoms, 1,024 k-points): 22 s on 4 vCPUs (Intel Xeon).", "r²SCAN single point (10 atoms, 432 k-points): 26 s on 4 vCPUs (AMD EPYC).", "Together these used 13 vCPU-minutes."]}}